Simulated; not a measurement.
{"formula": "AgScNpSe4", "space_group": "Imma", "property": "magnetic ground state among collinear orders", "method": {"name": "r²SCAN+rVV10", "program": "dft", "known_error": "On compounds of Ce, Yb and the actinides in our tests, it told rightly whether a magnet has a net moment or is an antiferromagnet in 29 of 41, and gave moments to 30 of 43 that have no magnetic order."}, "notes": ["The moments are spins alone, and a site's is that within a sphere whose radius is about 0.4 of its atom's shortest bond.", "A label such as Se1 counts that element's sites, in the structure's order.", "The values with spin–orbit coupling rest on a further run, with no atom moved and the spins started along c. All the others leave it out. A small change in an actinide's spin doesn't show that the coupling matters little.", "A partly filled 5f shell has several states in r²SCAN, and a calculation can end in one that is up to 0.1 eV per atom above the lowest, with another gap and another ranking of the magnetic orders.", "The moments on neptunium are the spins alone, without the orbital moment, which opposes the spin and is usually as large or larger. The real moments on neptunium, and their order, may be quite different, or they may vanish.", "The fillings of the 5f orbitals in these states weren't compared, so some of the difference between them may not be a coupling of the spins.", "r²SCAN puts the filled 5f levels of neptunium too high and the empty ones too low, so the real gap may be much wider than r²SCAN's."], "caution": "Some of these results are doubtful; see the notes after them.", "structure": {"cell": {"a": 7.901, "b": 8.385, "c": 11.196}, "sites": [["Ag", "4e", 0, 0.25, 0.6461], ["Sc", "4c", 0.25, 0.25, 0.25], ["Np", "4a", 0, 0, 0], ["Se", "8h", 0, 0.0289, 0.2497], ["Se", "8i", 0.2412, 0.25, 0.0078]], "relaxed_in": "r²SCAN+rVV10", "starting_structure": "a calculated one from the Alexandria database"}, "values": {"magnetic_order": "antiferromagnetic", "kind_of_order_is_decided_in_this_method": true, "net_moment_μB_per_formula_unit": 0.0, "site_moments_μB": {"Np": [3.06, -3.06], "Se1": [0.04, -0.04], "Se2": [0.06, -0.06]}, "with_spin_orbit": {"sizes_of_spin_moments_μB": {"Np": 2.9}}, "without_it_on_the_same_k_points": {"sizes_of_spin_moments_μB": {"Np": 3.06}}, "list_of_orders": [{"order": "the ground state's order (spins opposed in none of the Np–Np pairs at 4.21 Å and half at 6.85 Å)", "energy_meV_per_magnetic_atom": -147}, {"order": "spins opposed in half of the Np–Np pairs at 4.21 Å and half at 6.85 Å", "energy_meV_per_magnetic_atom": -146}, {"order": "spins opposed in all of the Np–Np pairs at 4.21 Å and half at 6.85 Å", "energy_meV_per_magnetic_atom": -143}, {"order": "spins opposed in none of the Np–Np pairs at 4.21 Å and all at 6.85 Å", "energy_meV_per_magnetic_atom": -2.8}, {"order": "parallel spins", "energy_meV_per_magnetic_atom": 0}]}, "ground_state": {"method": "r²SCAN+rVV10", "program": "dft", "energy_above_hull_meV_per_atom": 32}, "notes_on_the_results": {"notes": ["By their coarse meshes of k-points, the list's energies can be several meV off.", "Spins are parallel out to 4.19 Å, and opposed in half of the Np–Np pairs at 6.85 Å and in all at 7.90 Å. The spins form alternating (101) layers, 6.5 Å apart.", "This is the lowest state found from seven collinear starts. The list's distances and energies, per Np, are from rougher runs with fewer k-points, on the structure relaxed from parallel spins. With the two compared states relaxed and with the full k-points, this state lies 149 meV per Np below parallel spins. The list leaves out further states, from +10.3 up."]}}